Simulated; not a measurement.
{"formula": "Cs4Au6S5", "space_group": "P31m", "property": "electric field gradients and quadrupole couplings", "method": {"name": "r²SCAN+rVV10", "program": "dft", "known_error": "These runs use's own PAW data, which differ from the ground state's."}, "notes": ["The gradients are for atoms at rest. Vzz is the tensor's principal value of largest size. A coupling is the size of eQVzz/h, for the isotope's tabulated quadrupole moment Q (Stone, IAEA, INDC(NDS)-0833, 2021). A site's number counts its element's sites in the structure's order.", "Spin–orbit coupling is left out, which can move the gradients at and beside Au. In our tests it moved some heavy elements' by next to nothing, and Bi's in Bi₂Se₃ by over half.", "The remaining notes are on the crystal's structure and ground state.", "The gap in r²SCAN+rVV10 is typically 20 to 30% too narrow, by our tests.", "With spin–orbit coupling a gap in r²SCAN+rVV10 is usually too narrow, so it needn't be nearer the real one than the gap without."], "structure": {"cell": {"a": 10.245, "c": 5.195}, "sites": [["Cs", "1a", 0, 0, 0], ["Cs", "3c", 0.3987, 0, 0.2852], ["Au", "6d", 0.1703, 0.7166, 0.7622], ["S", "2b", "1/3", "2/3", 0.9953], ["S", "3c", 0.7509, 0, 0.5215]], "relaxed_in": "r²SCAN+rVV10", "starting_structure": "a measured one from the Crystallography Open Database"}, "values": {"sites": {"Cs1": {"Vzz_1e21_V_per_m2": -7.67, "asymmetry": 0.0, "isotope": "133Cs", "quadrupole_coupling_size_MHz": 0.636, "highest_NQR_line_MHz": 0.136}, "Cs2": {"Vzz_1e21_V_per_m2": 4.67, "asymmetry": 0.75, "isotope": "133Cs", "quadrupole_coupling_size_MHz": 0.387, "highest_NQR_line_MHz": 0.078}, "Au": {"Vzz_1e21_V_per_m2": -54.0, "asymmetry": 0.08, "Vzz_axis": "towards a neighbouring S", "isotope": "197Au", "quadrupole_coupling_size_MHz": 714, "highest_NQR_line_MHz": 357}, "S1": {"Vzz_1e21_V_per_m2": -4.36, "asymmetry": 0.0, "isotope": "33S", "quadrupole_coupling_size_MHz": 7.31, "highest_NQR_line_MHz": 3.65}, "S2": {"Vzz_1e21_V_per_m2": -12.4, "asymmetry": 0.05, "isotope": "33S", "quadrupole_coupling_size_MHz": 20.7, "highest_NQR_line_MHz": 10.4}}}, "ground_state": {"method": "r²SCAN+rVV10", "program": "dft", "energy_above_hull_meV_per_atom": 0, "magnetic_order": "none"}, "notes_on_the_results": {"notes": ["Among the atoms of Au, Vzz lies along 6 different directions.", "By Löwdin's projections in the DFT code, Au's d orbitals hold 9.65 electrons, and dxy + dx²−y² − (dxz + dyz)/2 − dz² is +0.25, with z along the axis of Vzz. These counts move charge from anions to cations, so they compare only between sites with like neighbours, and to about 0.03 electron. A positive imbalance makes Vzz more positive, but uneven p orbitals, which aren't counted, often outweigh it.", "The gradient at Au is less sure than the known error says. Those of linear gold(I) were 11 to 38% too small, and those of square-planar gold(III) up to 1.9 mm/s off, most of all where the measured one is near zero."]}, "run_times": {"this_property": ["r²SCAN+rVV10 single point with electric field gradients (15 atoms, 112 k-points): 35 s on 4 vCPUs (Intel Xeon).", "r²SCAN+rVV10 single point (15 atoms, 112 k-points): 58 s on 4 vCPUs (AMD EPYC).", "Together these used 6.2 vCPU-minutes."]}}